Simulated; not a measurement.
{"formula": "SrCu2As2", "space_group": "I4/mmm", "property": "surface energy and work function", "of": {"face": "(0 0 1)", "termination": "half a plane of Sr, with As at 1.41 Å beneath it as cut"}, "method": {"name": "r²SCAN on a slab", "program": "dft", "known_error": "In our r²SCAN tests, work functions were 0.2 eV too low on average and up to 0.7 (37 faces of 16 crystals), and five elements' mean surface energies within 21% of measurement; compounds' are untested."}, "notes": ["The surface stress is rough: in our test on one face of a metal, it went from 0.8 to 1.9 N/m with the mesh and the thickness.", "The cut leaves half of one plane on each side, and a face that ends in a whole plane can have very different values.", "The cut breaks 22.9 Sr–As (3.28 Å) and 5.7 As–As (2.83 Å) bonds per nm², for the two new faces together.", "The slab is bare and stoichiometric. A learned potential (PET-OMat) chose its cut and starting positions, from which r²SCAN relaxed it. A reconstruction may have been missed, and no other thickness was tried.", "The remaining notes are on the crystal's structure and ground state.", "A real form can lie above another if it is made at high pressure or temperature. DFT can also misrank two forms, as r²SCAN puts rutile above anatase, and hcp Co above bcc."], "caution": "The crystal's structure or ground state is in some doubt; see the notes after the results.", "values": {"surface_energy_J_per_m2": 0.63, "work_function_eV": 2.19, "tensile_surface_stress_averaged_over_directions_N_per_m": 0.6, "outer_atoms_move_out_from_slab_middle_A": {"Sr": -0.5}}, "structure": {"cell": {"a": 4.18, "c": 10.861}, "sites": [["Sr", "2a", 0, 0, 0], ["Cu", "4d", 0, 0.5, 0.25], ["As", "4e", 0, 0, 0.3699]], "relaxed_in": "r²SCAN", "starting_structure": "a calculated one from the Materials Project", "slab": {"atoms": 30, "thickness_A": 16.3, "surface_cell": {"a": 5.91, "b": 5.91, "gamma": 90.0}}}, "ground_state": {"method": "r²SCAN", "program": "dft", "energy_above_hull_meV_per_atom": 11, "magnetic_order": "none"}, "notes_on_the_results": {"notes": ["The remaining notes are on the crystal's structure and ground state.", "The crystal lies 11 meV per atom above another structure of this formula, one built by analogy with a form of SrCu₂Sb₂, in space group P4/nmm."]}, "run_times": {"this_property": ["The learned potential PET-OMat, first guess at the structure, which DFT may not use (5 atoms): 9 s on 4 vCPUs (Intel Xeon).", "The learned potential PET-OMat, screening and relaxations of candidate slabs, 3 runs (at most 112 atoms): from 45 s (1 face) to 2.1 min (13 faces) on 16 vCPUs, summing to 4.0 min.", "r²SCAN relaxation in a fixed cell, 3 runs (cell with vacuum): from 42 s (20 atoms, 81 k-points, 6 steps) to 2.2 min (30 atoms, 45 k-points, 10 steps) on 16 vCPUs (AMD EPYC), summing to 3.7 min.", "r²SCAN single point, 4 runs: from 24 s (10 atoms, 1,200 k-points) to 84 s (30 atoms, 100 k-points, cell with vacuum) on 16 vCPUs, summing to 3.7 min.", "r²SCAN single point, 2 runs (5 atoms): 53 s (2,873 k-points) and 1.7 min (2,184 k-points) on 4 vCPUs (AMD EPYC).", "Together these used 3.2 vCPU-hours.", "These runs were for 3 cuts of its faces together."]}}